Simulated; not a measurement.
{"formula": "Yb3SnO", "space_group": "Pm-3m", "property": "orbital make-up of the electronic states", "method": {"name": "r²SCAN, with Löwdin's projections of the states", "program": "our DFT code", "known_error": "In our tests on 61 crystals, our DFT code and VASP agreed within 0.05 eV on a centre and 1 point on a share nine times in ten, but another choice of orbitals often changes a share by 10 to 60% of itself, and typically moves a centre by 0.1 eV, or by 0.3 for an early metal's d and 0.7 for a metal's p."}, "notes": ["Our DFT code projects the states on free atoms' orbitals, made orthogonal by Löwdin's method, and our own script averages over energy, so counts and shares are approximate.", "A shell's centre is the mean energy of the middle 80% of its filled states, over all its element's atoms, and its marks are the means around their 10% and 90% points. Its count includes its share of the bonds, so a formally empty shell has one too.", "What a shell has below the lowest energy that is counted, as in the 2s bands of N, O and F, is left out, so its count can be short.", "Energies are from the Fermi level, and states are counted down to −12 eV, or −17 for Sn 5s. A shell may have gaps between its marks, so its centre is a mean and needn't be a level. Weight in a distant band can pull a mark far out, and the centre too.", "Densities of states are of both spins, and are converged to about 5%, except beside narrow peaks and in dips. Those at the Fermi level are averaged over about 0.1 eV, so beside a steep edge they take in its tail.", "Most metals' empty p shells aren't projected on, so their neighbours' counts and shares take in part of that weight.", "The d shell of Yb is wide enough to take in part of the neighbours' states, so its weight in the filled states and at the Fermi level can be too high.", "These states are calculated without spin–orbit coupling, which would split Sn 5p and Yb 4f.", "The remaining notes are on the crystal's structure and ground state.", "r²SCAN binds trivalent Yb too weakly, by about 0.6 eV for each Yb atom beyond its usual error, and divalent YbCl₂ by 0.4, in our tests against measurement."], "caution": "Some of these results are doubtful; see the notes after them.", "structure": {"cell": {"a": 4.758}, "sites": [["Yb", "3c", 0, 0.5, 0.5], ["Sn", "1a", 0, 0, 0], ["O", "1b", 0.5, 0.5, 0.5]], "relaxed_in": "r²SCAN", "starting_structure": "a measured one from the Crystallography Open Database"}, "values": {"filled_shells": {"Yb 5d": {"electrons_per_atom": 1.5, "centre_eV": -3.46, "lower_mark_eV": -7.5, "upper_mark_eV": -0.4}, "Yb 4f": {"electrons_per_atom": 13.8, "centre_eV": -0.27, "lower_mark_eV": -0.4, "upper_mark_eV": -0.2}, "Sn 5s": {"electrons_per_atom": 1.1, "centre_eV": -7.73, "lower_mark_eV": -8.2, "upper_mark_eV": -6.2}, "Sn 5p": {"electrons_per_atom": 2.9, "centre_eV": -2.31, "lower_mark_eV": -3.4, "upper_mark_eV": -1.5}, "O 2p": {"electrons_per_atom": 4.9, "centre_eV": -5.9, "lower_mark_eV": -6.6, "upper_mark_eV": -5.1}}, "states_at_the_fermi_level_per_eV_per_atom": 0.39, "mean_states_per_eV_per_atom_in_ranges_from_the_fermi_level": {"−1.5 to 0 eV": 5.65, "−0.3 to 0 eV": 18.03, "0 to 0.3 eV": 0.12, "0 to 1.5 eV": 0.52}, "shares_at_the_fermi_level_percent": {"Yb 4f": 91, "Yb 5d": 7, "Sn 5p": 1, "O 2p": 1}, "states_at_the_fermi_level_per_eV_per_atom_of_its_element": {"Yb 5d": 0.044, "Yb 4f": 0.59, "Sn 5s": 0.001, "Sn 5p": 0.019, "O 2p": 0.013}}, "ground_state": {"method": "r²SCAN", "program": "our DFT code", "energy_above_hull_meV_per_atom": 0, "magnetic_order": "none"}, "notes_on_the_results": {"notes": ["Averaged over about 0.1 eV, the curve that gives the ranges' means has 1.056 at its own Fermi level, so the figures at the Fermi level depend much on how the states are smeared and sampled.", "Within 1.5 eV of the Fermi level the density of states, per eV and atom and averaged over about 0.1 eV, is highest (31.17) at −0.25 eV. It stays above half of that from −0.38 to −0.12 eV. Within 1.5 eV of the Fermi level it is lowest (0.004) at −0.85 eV.", "The remaining notes are on the crystal's structure and ground state.", "r²SCAN puts ytterbium's filled 4f states too high, which often closes a gap. In that functional the crystal's electrons nearly fill whole bands, so the real one may well be a semiconductor.", "Spin–orbit coupling takes the ground state's density of states at the Fermi level from 0.39 to 8.24 per eV per atom. So large a change may come from a sharp peak, and is then unreliable."]}, "run_times": {"this_property": ["Our DFT code, r²SCAN single point with density of states (5 atoms, 8×8×8 k-mesh, 14×14×14 k-mesh for the density of states): 21 s on 4 vCPUs (AMD EPYC)."]}}